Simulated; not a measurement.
{"material": "P6₃/mmc Mg(0001) on Im-3m Fe(111)", "family": "joints between two conductors", "design": {"substrate": "Fe", "film": "Mg", "fit": 1}, "method": "One abrupt interface between two stoichiometric slabs in vacuum, at 0 K, with the film strained to the substrate. Indices are on the axes of each space group's standard setting. Each crystal was relaxed beforehand in r²SCAN+rVV10 in VASP. The learned potential PET-MAD ranked its faces and endings, and with D3 chose the arrangement, and but for magnetic metals and some other magnets set the film's thinning and inner displacements and each slab's far face, which DFT holds as they are. r²SCAN+rVV10 in our DFT code (PAW, 480 eV, dipole correction) relaxed up to 6 Å on each side of the interface, and the same atoms of each slab alone, for up to three pairs of endings. The values are those of the pair with the highest work of separation less the cost of its two cuts, which is the potential's less what the bare slabs gain in DFT.", "check_against_measurements": {"summary": "The works were compared with published values for 30 pairs. The 6 pairs of solid elements, whose values rest on estimated surface energies, were 0.27 J/m² off (root mean square), but the 24 of a metal on a carbide, nitride or boride, mostly measured as liquid drops and then raised by 28% (the median by which the solid metals' calculated surface energies exceed their liquids' measured surface tensions), were 1.3 J/m² too high on average, and their differences hardly beat predicting none (1.15 against 1.26 J/m²). The work functions of 41 faces, nearly all of elements, were 0.31 eV off, and 0.11 eV too low on average. Works between other compounds, and the distance, are unchecked. About a fifth of the library was added after this comparison: most of its magnets, ordered alloys and semimetals, every crystal of over 24 atoms, and those with Pr, Nd or a noble gas.", "properties": {"work of separation": {"bar": "missed, with an error in a change of 1.18 J/m², against a bar of 0.45 and 1.44 for predicting no change", "least_change_taken_as_resolved": "1.45 J/m²"}, "contact potential": {"bar": "missed, with an error in a change of 0.41 eV, against a bar of 0.30 and 0.82 for predicting no change", "least_change_taken_as_resolved": "0.45 eV"}}}, "warnings": ["Nothing tests how far the two crystals would react in time, or whether this interface could be grown. Other faces, endings or oxygen contents can give very different values."], "substrate": {"formula": "Fe", "space_group": "Im-3m", "lattice_lengths_A": [2.855, 2.855, 2.855], "face": "(111)", "cells_in_the_ending": 1, "outer_planes_before_relaxing": "Fe, Fe at 0.8 Å, Fe at 1.6 Å, Fe at 2.5 Å", "bare_work_function_eV": 3.84}, "film": {"formula": "Mg", "space_group": "P6_3/mmc", "lattice_lengths_A": [3.142, 3.142, 5.236], "face": "(0001)", "cells_in_the_ending": 1, "outer_planes_before_relaxing": "Mg, Mg at 2.6 Å", "note": "The lattice lengths are the unstrained crystal's, and the bare levels the strained film's.", "bare_work_function_eV": 3.85}, "fit": "7 cells of Mg(0001) on 4 of Fe(111), with [41-50] along [10-1], in 56.5 Å² and 91 atoms; the film is strained by −2.9% and −2.9% in the plane and +1.4% along its normal", "values": {"work_of_separation_J_per_m2": 2.55, "shortest_distance_across_A": 2.58, "contact_potential_eV": 0.01}, "standard_errors": {}, "definitions": {"work_of_separation_J_per_m2": "The energy to part the interface into two relaxed slabs, with the film still strained.", "shortest_distance_across_A": "The shortest distance between an atom of the substrate and one of the film.", "contact_potential_eV": "The film's work function less the substrate's, on the bare faces that join."}, "search": ["the learned potential PET-MAD, with D3's dispersion, relaxed 32 placings, and has a work of separation of 2.73 J/m² for this one", "Mg ends, before relaxing and in one cell of its face, in Mg, Mg at 2.6 Å", "the potential has no spin, and was given Cr in place of Fe", "in the search, ferromagnetic Fe kept its bulk's structure throughout"], "other_endings": [], "bonding": "shortest distance across 2.58 Å (Mg–Fe, the film's atom first); contacts within 1.17 times their covalent radii and 0.7 Å of both atoms' shortest: Mg–Fe 44.3 per nm² at 2.58–3.06 Å", "structure": {"cell_A": [[8.075, 0.0, 0.0], [-4.038, 6.993, 0.0], [0.0, 0.0, 38.4]], "symbols": "Fe Fe Fe Fe Fe Fe Fe Fe Fe Fe Fe Fe Fe Fe Fe Fe Fe Fe Fe Fe Fe Fe Fe Fe Fe Fe Fe Fe Fe Fe Fe Fe Fe Fe Fe Fe Fe Fe Fe Fe Fe Fe Fe Fe Fe Fe Fe Fe Fe Fe Fe Fe Fe Fe Fe Fe Mg Mg Mg Mg Mg Mg Mg Mg Mg Mg Mg Mg Mg Mg Mg Mg Mg Mg Mg Mg Mg Mg Mg Mg Mg Mg Mg Mg Mg Mg Mg Mg Mg Mg Mg", "substrate_atoms": 56, "positions_from_the_learned_potential_A": [[-0.0, 2.33, 7.54], [8.07, 0.0, 8.37], [2.02, 1.17, 9.19], [-0.0, 2.33, 10.01], [0.0, 0.0, 10.84], [2.02, 1.17, 11.66], [-0.0, 2.33, 12.49], [-0.0, 0.0, 13.31], [2.02, 1.17, 14.13], [0.0, 2.33, 14.96], [-0.0, 0.0, 15.78], [2.02, 1.17, 16.61], [0.0, 2.33, 17.43], [0.0, 0.0, 18.26], [-2.02, 5.83, 7.54], [-2.02, 3.5, 8.37], [0.0, 4.66, 9.19], [-2.02, 5.83, 10.01], [-2.02, 3.5, 10.84], [0.0, 4.66, 11.66], [-2.02, 5.83, 12.49], [-2.02, 3.5, 13.31], [-0.0, 4.66, 14.13], [-2.02, 5.83, 14.96], [-2.02, 3.5, 15.78], [0.0, 4.66, 16.61], [-2.02, 5.83, 17.43], [-2.02, 3.5, 18.26], [4.04, 2.33, 7.54], [4.04, 0.0, 8.37], [6.06, 1.17, 9.19], [4.04, 2.33, 10.01], [-0.0, 6.99, 10.84], [6.06, 1.17, 11.66], [4.04, 2.33, 12.49], [4.04, 0.0, 13.31], [6.06, 1.17, 14.13], [4.04, 2.33, 14.96], [4.04, 0.0, 15.78], [6.06, 1.17, 16.61], [4.04, 2.33, 17.43], [-0.0, 6.99, 18.26], [2.02, 5.83, 7.54], [2.02, 3.5, 8.37], [4.04, 4.66, 9.19], [2.02, 5.83, 10.01], [2.02, 3.5, 10.84], [4.04, 4.66, 11.66], [2.02, 5.83, 12.49], [2.02, 3.5, 13.31], [4.04, 4.66, 14.13], [2.02, 5.83, 14.96], [2.02, 3.5, 15.78], [4.04, 4.66, 16.61], [2.02, 5.83, 17.43], [2.02, 3.5, 18.26], [3.73, 5.49, 30.86], [-2.61, 5.15, 28.21], [3.73, 5.49, 25.58], [-2.66, 5.19, 23.14], [3.61, 4.93, 19.82], [0.85, 4.49, 30.86], [2.58, 4.15, 28.21], [0.85, 4.49, 25.58], [2.56, 4.12, 22.63], [0.31, 4.82, 19.7], [3.15, 2.49, 30.86], [4.89, 2.16, 28.21], [3.15, 2.49, 25.58], [4.89, 2.09, 23.13], [3.5, 2.04, 20.31], [6.04, 3.49, 30.86], [-0.3, 3.16, 28.21], [6.04, 3.49, 25.58], [-0.26, 3.19, 23.13], [6.02, 3.51, 20.95], [0.27, 1.49, 30.86], [2.0, 1.16, 28.21], [0.27, 1.49, 25.58], [2.01, 1.16, 22.99], [0.51, 2.03, 20.32], [-1.46, 6.49, 30.86], [0.27, 6.15, 28.21], [-1.46, 6.49, 25.58], [0.25, 6.19, 22.49], [-2.04, 6.44, 20.3], [5.46, 0.49, 30.86], [7.19, 0.16, 28.21], [5.46, 0.49, 25.58], [7.24, 0.16, 22.58], [6.03, 0.76, 19.74]], "relaxed_positions_A": [[0.0, 2.33, 7.54], [8.07, 0.0, 8.37], [2.02, 1.17, 9.19], [0.0, 2.33, 10.01], [0.0, 0.0, 10.84], [2.02, 1.17, 11.66], [0.0, 2.33, 12.49], [-0.01, 0.0, 13.29], [2.0, 1.17, 14.13], [-0.02, 2.34, 14.93], [-0.02, 0.01, 15.74], [1.99, 1.18, 16.69], [-0.07, 2.38, 17.41], [0.1, 0.09, 18.06], [-2.02, 5.83, 7.54], [-2.02, 3.5, 8.37], [0.0, 4.66, 9.19], [-2.02, 5.83, 10.01], [-2.02, 3.5, 10.84], [0.0, 4.66, 11.66], [-2.02, 5.83, 12.49], [-2.03, 3.5, 13.29], [-0.02, 4.67, 14.12], [-2.04, 5.83, 14.94], [-2.04, 3.51, 15.78], [-0.0, 4.69, 16.66], [-2.05, 5.77, 17.42], [-2.03, 3.5, 18.19], [4.04, 2.33, 7.54], [4.04, 0.0, 8.37], [6.06, 1.17, 9.19], [4.04, 2.33, 10.01], [0.0, 6.99, 10.84], [6.06, 1.17, 11.66], [4.04, 2.33, 12.49], [4.03, 0.0, 13.29], [6.04, 1.17, 14.12], [4.02, 2.34, 14.94], [4.01, 0.01, 15.75], [6.04, 1.16, 16.66], [4.08, 2.37, 17.42], [-0.17, 7.08, 18.07], [2.02, 5.83, 7.54], [2.02, 3.5, 8.37], [4.04, 4.66, 9.19], [2.02, 5.83, 10.01], [2.02, 3.5, 10.84], [4.04, 4.66, 11.66], [2.02, 5.83, 12.49], [2.01, 3.5, 13.28], [4.02, 4.67, 14.12], [2.0, 5.84, 14.96], [2.0, 3.51, 15.74], [3.99, 4.68, 16.66], [2.0, 5.84, 17.47], [2.01, 3.36, 18.06], [3.75, 5.52, 30.72], [-2.6, 5.19, 28.07], [3.74, 5.52, 25.44], [-2.66, 5.22, 22.98], [3.64, 4.91, 19.45], [0.86, 4.52, 30.72], [2.59, 4.19, 28.07], [0.86, 4.52, 25.44], [2.59, 4.16, 22.44], [0.36, 4.88, 19.44], [3.17, 2.52, 30.72], [4.9, 2.19, 28.07], [3.17, 2.52, 25.44], [4.87, 2.12, 22.98], [3.48, 2.03, 20.11], [6.05, 3.52, 30.72], [-0.29, 3.19, 28.07], [6.05, 3.52, 25.44], [-0.25, 3.21, 22.97], [6.02, 3.51, 20.77], [0.28, 1.52, 30.72], [2.02, 1.19, 28.07], [0.28, 1.52, 25.44], [2.0, 1.19, 22.81], [0.52, 2.04, 20.08], [-1.45, 6.52, 30.72], [0.29, 6.18, 28.07], [-1.45, 6.52, 25.44], [0.24, 6.19, 22.39], [-2.05, 6.46, 20.1], [5.48, 0.52, 30.72], [7.21, 0.19, 28.07], [5.48, 0.52, 25.44], [7.21, 0.2, 22.41], [6.01, 0.75, 19.44]], "largest_force_eV_per_A": 0.054}, "run_times": ["structure search with the learned potential PET-MAD and D3 (91 atoms): 104 s on 16 vCPUs (AMD EPYC).", "r²SCAN+rVV10 relaxation of a slab in our DFT code, 3 runs (35 to 91 atoms): 14 to 2,043 s each on 16 vCPUs (AMD EPYC).", "r²SCAN+rVV10 single point of a slab in our DFT code (91 atoms): 1,168 s on 60 vCPUs (Intel Xeon).", "r²SCAN+rVV10 single point of a slab in our DFT code, 2 runs (35 to 56 atoms): 31 to 682 s each on 16 vCPUs (AMD EPYC).", "r²SCAN+rVV10 single point of a slab in our DFT code, with no result as it stopped with an error, 2 runs: 1,220 to 1,292 s each on 16 vCPUs (AMD EPYC, Intel Xeon)."]}